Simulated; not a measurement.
{"formula": "Ra2YCr3O8", "space_group": "P4/mmm", "property": "band gap", "method": {"name": "HSE06, without phonons or spin–orbit coupling", "program": "dft", "known_error": "In our tests HSE06 left no gap in two magnets that are measured to have one of about 1 eV or more."}, "notes": ["The calculation keeps the crystal's symmetry, so it could miss a gap that needs orbitals or charges to order, or atoms to pair.", "The remaining notes are on the crystal's structure and ground state.", "Nearly all the compounds of Ra from which the hull is built are copies of like elements' compounds, so a missing competing phase is likelier than usual.", "r²SCAN+U can choose the wrong magnetic order, or give one to a crystal that really has none."], "caution": "The crystal's structure or ground state is in some doubt; see the notes after the results.", "structure": {"cell": {"a": 3.959, "c": 11.635}, "sites": [["Ra", "2g", 0, 0, 0.3322], ["Y", "1a", 0, 0, 0], ["Cr", "1d", 0.5, 0.5, 0.5], ["Cr", "2h", 0.5, 0.5, 0.1574], ["O", "2e", 0, 0.5, 0.5], ["O", "2h", 0.5, 0.5, 0.3187], ["O", "4i", 0, 0.5, 0.12]], "relaxed_in": "r²SCAN+U (U = 1 eV on Cr)", "starting_structure": "a guess, made by putting other elements into another crystal's structure, with its cell estimated from like compounds, by learned potentials and a fit to DFT's volumes"}, "values": {"band_gap_eV": 0.0, "sizes_of_the_largest_moments_within_atomic_spheres_μB": {"Cr": 2.37}}, "ground_state": {"method": "r²SCAN+U", "program": "dft", "energy_above_hull_meV_per_atom": 94, "band_gap_eV": 0.0, "band_gap_with_spin_orbit_eV": 0.0, "magnetic_order": "ferrimagnetic"}, "notes_on_the_results": {"notes": ["It isn't counted as a half-metal in HSE06: the minority spin has a gap of 0.68 eV, but the Fermi level lies at or beyond its lower edge.", "The remaining notes are on the crystal's structure and ground state.", "The crystal comes out as a metal with its U, which suits insulators: a U favours moments, and an order of charges or orbitals that would open a gap can be missed."]}, "run_times": {"this_property": ["HSE06 single point with band energies, 2 runs (14 atoms, 147 k-points, bands at 4 k-points, spin-polarised): 70 to 92 s each on 32 vCPUs (Intel Xeon).", "PBEsol+U single point, 6 runs (14 atoms, 16 k-points, spin-polarised): 14 to 24 s each on 4 vCPUs (Intel Xeon), summing to 1.8 min.", "PBEsol+U search for the lowest filling of the orbitals (14 atoms, 16 k-points, spin-polarised, light settings): 37 s on 4 vCPUs (Intel Xeon).", "Together these used 96 vCPU-minutes."]}}